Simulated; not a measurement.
{"formula": "La6BiP2Te3", "space_group": "C2/m", "property": "electric field gradients and quadrupole couplings", "method": {"name": "r²SCAN+rVV10", "program": "dft", "known_error": "In our tests on 74 crystals, 83 quadrupole couplings of various elements lay typically 10% from the measured ones, and within 25% four times in five, though small ones can be far off."}, "notes": ["The gradients are for atoms at rest. Vzz is the tensor's principal value of largest size. A coupling is the size of eQVzz/h, for the isotope's tabulated quadrupole moment Q (Stone, IAEA, INDC(NDS)-0833, 2021, and for Bi arXiv:2503.19488). A site's number counts its element's sites in the structure's order. The gradients are calculated with harder PAW data than usual, which can change the gradients at elements other than Bi by about a tenth.", "Spin–orbit coupling is left out, which can move the gradients at and beside Bi and Te. In our tests it moved some heavy elements' by next to nothing, and Bi's in Bi₂Se₃ by over half."], "caution": "Some of these results are doubtful; see the notes after them.", "structure": {"cell": {"a": 19.668, "b": 4.446, "c": 9.079, "beta": 104.25}, "sites": [["La", "4i", 0.1702, 0, 0.1139], ["La", "4i", 0.175, 0, 0.5663], ["La", "4i", 0.4869, 0, 0.7424], ["Bi", "2a", 0, 0, 0], ["P", "4i", 0.3309, 0, 0.6634], ["Te", "2c", 0, 0, 0.5], ["Te", "4i", 0.3383, 0, 0.1664]], "relaxed_in": "r²SCAN+rVV10", "starting_structure": "a calculated one from the Alexandria database"}, "values": {"sites": {"La1": {"Vzz_1e21_V_per_m2": -0.39, "asymmetry": 0.0, "isotope": "139La", "quadrupole_coupling_size_MHz": 1.96, "highest_NQR_line_MHz": 0.421}, "La2": {"Vzz_1e21_V_per_m2": 0.96, "asymmetry": 0.81, "isotope": "139La", "quadrupole_coupling_size_MHz": 4.79, "highest_NQR_line_MHz": 0.954}, "La3": {"Vzz_1e21_V_per_m2": 0.86, "asymmetry": 0.85, "isotope": "139La", "quadrupole_coupling_size_MHz": 4.29, "highest_NQR_line_MHz": 0.848}, "Bi": {"Vzz_1e21_V_per_m2": 6.57, "asymmetry": 0.04, "Vzz_axis": "at 68° to its shortest bond (to La)", "isotope": "209Bi", "quadrupole_coupling_size_MHz": 67.0, "highest_NQR_line_MHz": 11.2}, "P": {"Vzz_1e21_V_per_m2": -0.54, "asymmetry": 0.68}, "Te1": {"Vzz_1e21_V_per_m2": 4.08, "asymmetry": 0.26}, "Te2": {"Vzz_1e21_V_per_m2": -2.2, "asymmetry": 0.8}}}, "ground_state": {"method": "r²SCAN+rVV10", "program": "dft", "energy_above_hull_meV_per_atom": 18, "magnetic_order": "none"}, "notes_on_the_results": {"notes": ["By Löwdin's projections, Bi's p orbital along the axis of Vzz holds 1.29 electrons, and the two across it 1.27 each on average. These counts move charge from anions to cations, so they compare only between sites with like neighbours, and to about 0.03 electron. In our tests an imbalance of under 0.2 electron followed the gradient poorly.", "At La1, La2, La3, P, Te1 and Te2, a coarser mesh of k-points may change the gradient by up to a quarter, or by 0.04 × 10²¹ V/m² where it is small.", "Where the asymmetry is near 1, Vzz's sign and axis say little."]}, "run_times": {"this_property": ["r²SCAN+rVV10 single point with electric field gradients, 2 runs (12 atoms, 800 eV cutoff): 61 s (270 k-points) and 93 s (525 k-points) on 16 vCPUs (AMD EPYC).", "r²SCAN+rVV10 single point (12 atoms, 270 k-points): 32 s on 16 vCPUs (AMD EPYC).", "Together these used 50 vCPU-minutes."]}}